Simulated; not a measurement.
{"formula": "Rb2CuCl4", "space_group": "Cmce", "property": "relaxed structure and ground state", "method": {"name": "RPBE", "program": "dft", "in_general": "The crystal is relaxed with density functional theory in a plane-wave PAW code, using RPBE, a GGA functional, with spin. DFT starts from a learned potential's guess (PET-MAD or PET-OMat) where that lies near the starting structure, and from the starting structure too where the guess goes far. A few collinear magnetic orders are tried wherever a moment survives, and the relaxation keeps the starting symmetry unless such an order lowers it. All this is at 0 K, for perfectly ordered crystals, without zero-point energy, spin–orbit coupling, a Hubbard U or long-range dispersion forces."}, "structure": {"cell": {"a": 16.054, "b": 7.719, "c": 7.719}, "sites": [["Rb", "8d", 0.3635, 0, 0], ["Cu", "4a", 0, 0, 0], ["Cl", "8d", 0.1498, 0, 0], ["Cl", "8f", 0, 0.2099, 0.2099]], "relaxed_in": "RPBE", "starting_structure": "a measured one from the Crystallography Open Database", "before_relaxation": {"space_group": "Cmce", "cell": {"a": 15.534, "b": 7.197, "c": 7.187}, "sites": [["Rb", "8d", 0.3584, 0, 0], ["Cu", "4a", 0, 0, 0], ["Cl", "8d", 0.1496, 0, 0], ["Cl", "8f", 0, 0.234, 0.232]]}}, "values": {"volume_Å3_per_atom": 34.17, "density_g_per_cm3": 2.61, "formation_energy_eV_per_atom": -1.336, "band_gap_eV": 0.62, "least_direct_gap_eV": 1.34, "magnetic_order": "ferromagnetic", "net_spin_moment_μB_per_formula_unit": 1.0, "largest_atomic_spin_moment_μB": 0.52}, "measured": ["Measured at an unlisted temperature: a = 15.534 Å, b = 7.197 Å and c = 7.187 Å (Witteveen et al., Materials Research Bulletin 9, 345, 1974; COD 1528214). The relaxed volume is 19.1% larger. In the measured cell, the relaxed fractional coordinates put every atom within 0.24 Å of its measured place."], "notes_on_the_results": {"notes": ["Relaxed Rb₂CuCl₄: space group Cmce, 14 atoms in the primitive cell, 34.17 Å³ per atom, 2.61 g/cm³", "Neighbours: Rb has 9 Cl (1 at 3.43, 4 at 3.53 and 4 at 3.87 Å). Cu has 6 Cl (2 at 2.29, 2 at 2.40 and 2 at 3.17 Å). Cl1 has 1 Cu at 2.40 Å and 5 Rb (1 at 3.43 and 4 at 3.87 Å). Cl2 has 2 Cu at 2.29 and 3.17 Å (180° apart) and 4 Rb at 3.53 Å.", "Formation energy: −1.336 eV per atom, from bcc Rb (space group Im-3m), fcc Cu (space group Fm-3m) and Cl₂ molecules.", "Magnetism: undecided, since the lowest states are too close to rank with confidence. One has opposed spins and no net moment, and the results here are for another, which is ferromagnetic, with a net moment of 1.00 μB per formula unit (μ₀M = 0.049 T). The moments within atomic spheres, whose radii are about 0.4 of each atom's shortest bond and so grow with it, are Cu 0.52, Cl1 0.10, Cl2 0.08 μB.", "No state is clearly lower than this one, of those found from 13 collinear starts. On the structure relaxed from parallel spins, rougher runs with fewer k-points give the states these energies in meV per Cu, by the share of Cu–Cu pairs that are opposed: none at 5.46 Å and all at 8.91 Å, −0.1; parallel, 0; half at 5.46 Å and all at 8.91 Å, +2.9; half at 5.46 Å and half at 8.91 Å, +2.9; all at 5.46 Å and all at 8.91 Å, +7.3. With the full k-points, and relaxed only where that promised a gain, the best other state lies 0.1 meV per Cu lower. That is within these runs' error, and here parallel spins are shown. In the rougher runs, an opposed order at +2.9 meV per Cu has a gap in RPBE that is 0.10 eV wider than parallel spins'. The list leaves out further states, from +2.9 up.", "Band gap (RPBE): 0.62 eV, from the top of the valence bands at the zone-boundary point k = (1, 0, 0) in the majority spin to the bottom of the conduction bands at a point near k = (0, 0.6, 0) in the other. The least direct gap within one spin is 1.34 eV, at the zone-boundary point k = (1, 0, 0). Here k is in the reciprocal axes of the conventional cell."]}, "run_times": {"this_calculation": ["RPBE single point, 16 runs: from 8 s (14 atoms, 48 k-points, spin-polarised, light settings) to 28 s (28 atoms, 24 k-points, spin-polarised, light settings) on 4 vCPUs, summing to 3.8 min.", "RPBE single point, 4 runs (spin-polarised): from 10 s (28 atoms, 24 k-points, light settings) to 29 s (14 atoms, 192 k-points) on 16 vCPUs, summing to 69 s.", "RPBE relaxation, 2 runs (14 atoms, spin-polarised): 6 s (36 k-points, 2 steps) and 23 s (120 k-points, 8 steps) on 16 vCPUs.", "RPBE single point with band energies, 2 runs (14 atoms, 96 k-points, spin-polarised): 11 s (bands at 33 k-points) and 14 s (bands at 77 k-points) on 16 vCPUs (AMD EPYC).", "Together these used 48 vCPU-minutes."]}}